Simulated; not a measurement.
{"formula": "Sr2SnSe5", "space_group": "P2_12_12", "property": "effective masses", "method": {"name": "r²SCAN+rVV10 without spin–orbit coupling or phonons, as the bare bands' conductivity masses, averaged over each edge's carriers at 300 K", "program": "The DFT code and BoltzTraP2 26.3.1", "known_error": "We have no test on bands as narrow as its holes', whose masses depend strongly on the functional, and whose real carriers often hop as small polarons, while in our tests the electrons' masses of 12 semiconductors were 8% off HSE06's."}, "notes": ["A carrier's mass is the harmonic mean over directions.", "The distance to the next band is the least at one k-point, among the states within 0.1 eV of the edge.", "Spin–orbit coupling on its heavy atoms can change the masses markedly.", "Coordinates of k are in the reciprocal axes of the conventional cell.", "The remaining notes are on the crystal's structure and ground state.", "The gap in r²SCAN+rVV10 is typically 20 to 30% too narrow, by our tests."], "structure": {"cell": {"a": 12.113, "b": 16.569, "c": 8.609}, "sites": [["Sr", "4c", 0.1154, 0.1786, 0.2555], ["Sr", "4c", 0.1185, 0.1793, 0.758], ["Sr", "4c", 0.2461, 0.4305, 0.2426], ["Sr", "4c", 0.2484, 0.4292, 0.74], ["Sn", "4c", 0.0529, 0.6051, 0.5068], ["Sn", "4c", 0.09, 0.672, 0.9859], ["Se", "2a", 0, 0, 0.3462], ["Se", "2a", 0, 0, 0.8393], ["Se", "2b", 0, 0.5, 0.2789], ["Se", "2b", 0, 0.5, 0.727], ["Se", "4c", 0.0574, 0.8904, 0.5117], ["Se", "4c", 0.061, 0.8917, 0.0104], ["Se", "4c", 0.1208, 0.3255, 0.9954], ["Se", "4c", 0.1314, 0.3186, 0.4949], ["Se", "4c", 0.1267, 0.736, 0.7183], ["Se", "4c", 0.1317, 0.7488, 0.2328], ["Se", "4c", 0.2418, 0.0726, 0.5133], ["Se", "4c", 0.2462, 0.5697, 0.9875]], "relaxed_in": "r²SCAN+rVV10", "starting_structure": "a measured one from the Crystallography Open Database"}, "values": {"electron_mass_mₑ": 0.42, "electron_masses_by_direction_mₑ": {"along a": 0.25, "along c": 0.53, "along b": 0.79}, "electron_density_of_states_mass_mₑ": 0.45, "effective_density_of_conduction_states_at_300_K_per_cm3": 7.5e+18, "conduction_bottom_at": "Γ", "distance_to_the_next_conduction_band_eV": 0.07, "hole_mass_mₑ": 4.7, "hole_masses_by_direction_mₑ": {"along b": 3.4, "along c": 5.3, "along a": 6.5}, "hole_density_of_states_mass_mₑ": 4.8, "effective_density_of_valence_states_at_300_K_per_cm3": 2.6e+20, "valence_top_at": "zone-boundary point k = (0, 0, 0.5)", "distance_to_the_next_valence_band_eV": 0.0}, "ground_state": {"method": "r²SCAN+rVV10", "program": "dft", "energy_above_hull_meV_per_atom": 0, "magnetic_order": "none"}, "run_times": {"this_property": ["r²SCAN+rVV10 single point with band energies, 6 runs (64 atoms, 8 k-points): from 38 s (bands at 12 k-points) to 42 min (bands at 320 k-points) on 16 vCPUs, summing to 1.9 h.", "BoltzTraP2, band interpolation and Boltzmann transport (64 atoms, 20 bands, 410 irreducible k-points): 5 s on 4 vCPUs (Intel Xeon).", "Together these used 30 vCPU-hours."]}}